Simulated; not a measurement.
{"formula": "InAsS3", "space_group": "Pnma", "property": "point defect", "of": {"defect": "In on As's site"}, "method": {"name": "r²SCAN+rVV10 supercell at one k-point, searched from several starting structures in PBEsol, corrected for its size, and set against HSE06's band edges", "program": "VASP 6.6.1, with our DFT code for the band edges and the permittivity, and pydefect 0.10.1 for the correction"}, "notes": ["Charges from 0 to −2 were calculated, in a supercell of 60 atoms whose images lie 9.5 Å apart. There, at one mean-value k-point, away from Γ, VASP relaxed nine defect structures with PBEsol, and then, with r²SCAN+rVV10, the best at each charge that the defect held. A relaxation stops, often at its first step in the second functional, once it is predicted to gain under 4 meV more in the first or 8 meV in the second, and that gain is counted. One that runs out of steps may have up to 50 meV left. The size correction (after Kumagai and Oba) uses a static permittivity of 12 to 30 by axis.", "The remaining notes are on the crystal's structure and ground state.", "The gap in r²SCAN+rVV10 is typically 20 to 30% too narrow, by our tests."], "caution": "Some of these results are doubtful; see the notes after them.", "values": {"host_band_gap_eV": 1.66, "stable_charges": [0], "further_charges_may_be_stable": true, "transition_levels": [], "formation_energy_with_fermi_level_at_valence_band_top_eV": {"0": 0.37, "-2": 4.5}, "formation_energy_with_fermi_level_in_mid_gap_eV": 0.37}, "structure": {"cell": {"a": 9.501, "b": 3.68, "c": 13.216}, "sites": [["In", "4c", 0.1467, 0.25, 0.0414], ["As", "4c", 0.0479, 0.25, 0.634], ["S", "4c", 0.0011, 0.25, 0.8794], ["S", "4c", 0.1583, 0.25, 0.4807], ["S", "4c", 0.3162, 0.25, 0.2001]], "relaxed_in": "r²SCAN+rVV10", "starting_structure": "a guess, made by putting other elements into another crystal's structure, and relaxing or resizing it with learned potentials"}, "ground_state": {"method": "r²SCAN+rVV10", "program": "our DFT code", "energy_above_hull_meV_per_atom": 43, "magnetic_order": "none"}, "notes_on_the_results": {"notes": ["Aligned by the mean electrostatic potential, HSE06's valence-band top lies 0.32 eV below r²SCAN+rVV10's, and its conduction-band bottom 0.24 eV above r²SCAN+rVV10's, whose gap is 1.10 eV with the supercell's settings. Unless it is said below, a deep level stays put while those edges move, so its depth changes by that edge's shift.", "The defect is neutral at every Fermi level, with no level in the gap. No negative state was found to be stable in the gap (though the crossing (0/−2) lies only 0.41 eV inside the conduction band).", "At a charge of 0, it has 6 S at 2.56 to 2.89 Å, where As had 4 S at 2.28 to 3.09 Å, and lies 0.3 Å off the site.", "These energies put the crystal 43 meV per atom above its competing phases of other formulas, so it is taken as level with them, which narrows the chemical potentials' range or fixes them.", "No run was made at a positive charge, since the search stops where PBEsol shows no level of the defect's own for more holes, so such a state isn't ruled out.", "At a charge of −2, where it isn't stable, the last carriers may be the band's own, which only so small a cell holds near the defect. Only the nearest neighbours are listed, so longer bonds may be left out.", "The remaining notes are on the crystal's structure and ground state.", "An estimate puts this formula's other structure higher. It rests on a stored DFT result in our DFT code's r²SCAN, shifted by a fit to the scale of our DFT code's r²SCAN+rVV10. Only the shift depends on a structure that a learned potential relaxed."], "on_the_method": {"known_error": "This sort of defect wasn't checked systematically, but donors' levels deeper than 0.1 eV were 0.4 eV from measured ones on average, and anion vacancies' 0.6 eV; formation energies were 0.5 eV off for Schottky and Frenkel pairs, nearly all in halides, and a like calculation of neutral oxygen vacancies was 0.8 eV off."}}, "run_times": {"this_property": ["Our DFT code, r²SCAN single point, 2 runs (20 atoms): 17 s (20 k-points) and 25 s (84 k-points) on 4 vCPUs (AMD EPYC).", "Our DFT code, r²SCAN single point with band energies (20 atoms, 20 k-points, bands at 68 k-points): 10 s on 16 vCPUs (AMD EPYC).", "Our DFT code, r²SCAN single point with band energies, 3 runs (20 atoms, 20 k-points): from 14 s (bands at 7 k-points) to 28 s (bands at 18 k-points) on 4 vCPUs (AMD EPYC), summing to 58 s.", "Our DFT code, HSE06 single point with band energies (20 atoms, 32 k-points, bands at 3 k-points): 3.2 min on 32 vCPUs (Intel Xeon).", "Our DFT code, r²SCAN single point with band energies (20 atoms, 48 k-points, bands at 4 k-points): 23 s on 4 vCPUs (Intel Xeon).", "Our DFT code, r²SCAN DFPT Γ-point phonons, permittivity and Born charges with their ground state (20 atoms, 60 k-points, further k-points of its own for the field's response): 4.6 min on 16 vCPUs (Intel Xeon).", "pydefect, finite-size charge corrections, 8 runs: 2 to 4 s each on 4 vCPUs, summing to 20 s.", "Its runs, timed or not, include those on the perfect crystal, and any on an element, but not those behind its hull of competing phases."]}}